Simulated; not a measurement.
{"formula": "Ni2GaO4", "space_group": "Fd-3m", "property": "magnetic ground state among collinear orders", "method": {"name": "r²SCAN", "program": "dft", "known_error": "On oxides and halides that come out as metals without a U in our tests, it told rightly whether a magnet has a net moment or is an antiferromagnet in 25 of 44, and gave moments to 32 of 38 that have no magnetic order. Its competing phases and elements may have used any of our builds. Put on one zero, their energies agreed within 0.13 meV per atom in nine of ten, but about one magnetic run in fifty ended in another state."}, "notes": ["The moments are spins alone, and a site's is that within a sphere whose radius is about 0.4 of its atom's shortest bond.", "The polarisation is averaged over about 0.1 eV.", "Without a U, r²SCAN can turn an insulating oxide or halide with moments into a metal.", "r²SCAN can give a metal moments that are too large, or that the real one lacks, and can choose the wrong order."], "caution": "Some of these results are doubtful; see the notes after them.", "values": {"magnetic_order": "ferromagnetic", "kind_of_order_is_decided_in_this_method": true, "net_moment_μB_per_formula_unit": 3.0, "magnetisation_T": 0.51, "site_moments_μB": {"Ni": 1.33, "O": 0.05}, "spin_polarisation_at_fermi_level_percent": 100, "whole_band_gap_of_the_insulating_spin_eV": 2.37, "list_of_orders": [{"order": "parallel spins", "energy_meV_per_magnetic_atom": 0}, {"order": "spins opposed in 1/4 of the Ni–Ni pairs at 2.90 Å and half at 5.02 Å", "energy_meV_per_magnetic_atom": 22}, {"order": "spins opposed in 2/3 of the Ni–Ni pairs at 2.90 Å and 2/3 at 5.02 Å", "energy_meV_per_magnetic_atom": 33}, {"order": "spins opposed in 1/3 of the Ni–Ni pairs at 2.90 Å and 2/3 at 5.02 Å", "energy_meV_per_magnetic_atom": 34}]}, "structure": {"origin_choice": 2, "cell": {"a": 8.191}, "sites": [["Ni", "16c", 0, 0, 0], ["Ga", "8b", 0.375, 0.375, 0.375], ["O", "32e", 0.2431, 0.2431, 0.2431]], "relaxed_in": "r²SCAN", "starting_structure": "a calculated one from the Open Quantum Materials Database"}, "ground_state": {"method": "r²SCAN", "program": "dft", "energy_above_hull_meV_per_atom": 15}, "notes_on_the_results": {"notes": ["By their coarse meshes of k-points, the list's energies can be several meV off.", "Learned potentials relaxed some other structures of this formula and put them higher, and DFT didn't calculate them, so one may still be lower.", "This is the lowest state found from six collinear starts. The list's distances and energies, per Ni, are from rougher runs with fewer k-points, on the structure relaxed from parallel spins. With the two compared states relaxed and with the full k-points, the best other state (spins opposed in 1/3 of the pairs at 2.90 Å and 2/3 at 5.02 Å) lies 7.9 meV per Ni higher. The list leaves out further states, from +55 up.", "The best other state, which lay at +34 meV per Ni in the rougher runs, has relaxed into a structure that differs from the ground state's by a strain of up to 3.2%. A start with parallel spins that is relaxed from there reaches no clearly lower form.", "It is a half-metal, with its gap in the minority spin."]}}